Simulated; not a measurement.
{"formula": "Ca2Pd7ZnP3", "space_group": "I-4m2", "property": "relaxed structure and formation energy", "method": {"name": "r²SCAN", "program": "dft", "known_error": "On compounds other than oxides and halides in our tests, it missed measured formation enthalpies by 0.06 eV per atom and volumes by 1.6% on average. Its competing phases and elements may have used any of our builds. Put on one zero, their energies agreed within 0.13 meV per atom in nine of ten, but about one magnetic run in fifty ended in another state."}, "notes": ["A learned potential took the relaxation's first steps, and DFT finished it. No distortion of lower symmetry was looked for, except any that an order of spins or orbitals brings, so the crystal may be unstable against one.", "The hull is built from a list of measured and predicted phases of these elements, in the same method. Most of those were relaxed by a learned potential and then loosely by DFT, which in a few left the potential's cell as it was.", "In our tests the cohesive energies of 22 transition metals missed by 0.4 eV per atom on average, and a compound carries its elements' errors in proportion.", "The states at the Fermi level are averaged over about 0.1 eV.", "A label such as Pd1 counts that element's sites, in the structure's order.", "Our list of phases has no other structure of this formula, so none was compared."], "values": {"formation_energy_eV_per_atom": -0.842, "energy_above_hull_meV_per_atom": 0, "cohesive_energy_eV_per_atom": 4.26, "band_gap_eV": 0.0, "states_at_fermi_level_per_eV_per_atom": 0.32, "unenhanced_sommerfeld_coefficient_mJ_per_K2_per_mol_of_atoms": 0.75, "density_g_per_cm3": 7.52, "volume_Å3_per_atom": 16.7, "magnetic_order": "none", "dimensions_of_bonding": 3, "is_polar": false, "nearest_neighbours_Å": {"Pd–P": 2.3, "Pd–Pd": 2.74, "Pd–Zn": 2.74, "Ca–P": 3.05}, "neighbours": {"Ca": "6 P (2 at 3.05 and 4 at 3.10 Å) [CaP₆ trigonal prism]", "Pd1": "8 Pd (4 at 2.74 and 4 at 2.76 Å) and 4 Zn at 2.89 Å", "Pd2": "3 P (2 at 2.30 and 1 at 2.32 Å) [PdP₃ trigonal plane]", "Pd3 and Pd4": "2 P at 2.40 to 2.41 Å (116 to 117° apart), 6 Pd at 2.74 to 2.89 Å and 2 Zn at 2.74 to 2.76 Å", "Zn": "12 Pd (4 at 2.74, 4 at 2.76 and 4 at 2.89 Å) [cuboctahedron]", "P1": "4 Pd at 2.30 Å and 4 Ca at 3.05 Å [distorted PPd₄Ca₄ triangular dodecahedron]", "P2": "5 Pd (1 at 2.32, 2 at 2.40 and 2 at 2.41 Å) and 4 Ca at 3.10 Å"}, "shortest_distances_of_other_pairs_Å": {"Ca–Pd": 3.13}, "lowest_mixture_of_other_formulas": [{"formula": "CaPd4P2", "space_group": "Pnma", "share_of_atoms": 0.359, "formation_energy_eV_per_atom": -0.822, "structure_is_by_analogy": true}, {"formula": "CaPd3P", "space_group": "Aea2", "share_of_atoms": 0.256, "formation_energy_eV_per_atom": -0.852, "structure_is_from": "OQMD"}, {"formula": "Ca2Pd4P3", "space_group": "I-4m2", "share_of_atoms": 0.231, "formation_energy_eV_per_atom": -0.978, "structure_is_by_analogy": true}, {"formula": "PdZn", "space_group": "P4/mmm", "share_of_atoms": 0.154, "formation_energy_eV_per_atom": -0.596, "structure_is_from": "the Materials Project"}], "energy_above_that_mixture_meV_per_atom": -11}, "structure": {"cell": {"a": 4.089, "c": 25.966}, "sites": [["Ca", "4e", 0, 0, 0.337], ["Pd", "2a", 0, 0, 0], ["Pd", "4e", 0, 0, 0.2092], ["Pd", "4f", 0, 0.5, 0.0704], ["Pd", "4f", 0, 0.5, 0.5714], ["Zn", "2b", 0, 0, 0.5], ["P", "2c", 0, 0.5, 0.25], ["P", "4e", 0, 0, 0.1198]], "relaxed_in": "r²SCAN", "before_relaxation": {"source": "a calculated one, made by putting other elements into a structure from the Materials Project or the Crystallography Open Database and relaxing it with the learned potential PET-OMat", "space_group": "I-4m2", "cell": {"a": 4.121, "c": 26.198}, "sites": [["Ca", "4e", 0, 0, 0.3355], ["Pd", "2a", 0, 0, 0], ["Pd", "4e", 0, 0, 0.2084], ["Pd", "4f", 0, 0.5, 0.0713], ["Pd", "4f", 0, 0.5, 0.5725], ["Zn", "2b", 0, 0, 0.5], ["P", "2c", 0, 0.5, 0.25], ["P", "4e", 0, 0, 0.1185]]}}, "notes_on_the_results": {"notes": ["Through its 6 P, Ca shares faces with 2 Ca, edges with 2 Ca and 9 Pd, and corners with 8 Ca (Ca–P–Ca 123 to 138°) and 10 Pd. Through its 3 P, Pd2 shares edges with 5 Ca, and corners with 2 Ca and 10 Pd (Pd–P–Pd 102 to 125°). Through their 2 P, Pd3 and Pd4 each share edges with 2 Ca, and corners with 4 Ca and 8 Pd (Pd–P–Pd 74 to 122°). That count leaves out Zn.", "The formation energy is relative to fcc Ca, fcc Pd (ferromagnetic in r²SCAN, unlike the real metal; the moments lower that metal by about 10 meV per Pd atom), hcp Zn and black P (measured enthalpies usually start from red P or else from white P, which lies higher).", "No lower state came from starting with parallel spins."]}, "run_times": {"relaxation_and_ground_state": ["The learned potential PET-MAD, first guess at the structure, which DFT may not use (13 atoms): 16 s on 4 vCPUs (AMD EPYC).", "r²SCAN single point, 5 runs (13 atoms): from 14 s (49 k-points, spin-polarised) to 40 s (400 k-points) on 4 vCPUs (AMD EPYC), summing to 1.9 min.", "r²SCAN relaxation (13 atoms, 243 k-points, 5 steps): 14 s on 16 vCPUs (AMD EPYC).", "r²SCAN single point with band energies (13 atoms, 200 k-points, bands at 106 k-points): 16 s on 16 vCPUs (AMD EPYC).", "Together these used 17 vCPU-minutes."]}}